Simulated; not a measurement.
{"formula": "Ag3VSe4", "space_group": "P-43m", "property": "infrared spectrum", "method": {"name": "r²SCAN+rVV10, from the harmonic vibrations at Γ and the Born charges, with the response to a field in r²SCAN", "program": "dft", "known_error": "In our tests of r²SCAN on 200 measured infrared and Raman lines of 41 crystals, half of the frequencies were within 1.6% and nine in ten within 7%, soft ones worst, but no intensity was compared with a measurement."}, "notes": ["By symmetry, the optical modes are A1 + E, seen in Raman spectra alone; 4T2, seen in both Raman and infrared spectra; and 2T1, seen in neither.", "Only a few kinds of bond are examined in naming a mode's motion, so it may also stretch others.", "The lines are at their harmonic, transverse frequencies. Stability away from Γ wasn't calculated. Intensities are areas, averaged over directions and for a mole of the formula as it's written. A relative one has the largest as 100, and is null where symmetry forbids the line. Only the main shares of the kinetic energy are given.", "The remaining notes are on the crystal's structure and ground state.", "r²SCAN+rVV10 puts Cu's and Ag's filled d levels too high, so such a compound's gap is typically 0.6 to 1.1 eV too narrow, and can close."], "values": {"infrared_active_lines": 4, "strongest_line_cm-1": 306, "its_intensity_km_per_mol": 218, "total_intensity_km_per_mol": 286, "highest_polar_longitudinal_frequency_cm-1": 310, "lines": [{"frequency_cm-1": 29, "symmetry": "T1", "relative_intensity": null, "raman_active": false, "kinetic_energy": "Ag 72%, Se 28%"}, {"frequency_cm-1": 95, "symmetry": "T2", "relative_intensity": 16, "raman_active": true, "kinetic_energy": "Ag 66%, Se 33%"}, {"frequency_cm-1": 124, "symmetry": "T2", "relative_intensity": 9, "raman_active": true, "kinetic_energy": "Ag 56%, Se 29%"}, {"frequency_cm-1": 178, "symmetry": "T1", "relative_intensity": null, "raman_active": false, "kinetic_energy": "Se 72%, Ag 28%"}, {"frequency_cm-1": 186, "symmetry": "E", "relative_intensity": null, "raman_active": true, "kinetic_energy": "Se 100%"}, {"frequency_cm-1": 198, "symmetry": "T2", "relative_intensity": 5, "raman_active": true, "kinetic_energy": "Se 70%, Ag 29%"}, {"frequency_cm-1": 208, "symmetry": "A1", "relative_intensity": null, "raman_active": true, "kinetic_energy": "Se 100%"}, {"frequency_cm-1": 306, "symmetry": "T2", "relative_intensity": 100, "raman_active": true, "kinetic_energy": "V 76%, Se 22%", "motion": "stretches V–Se"}]}, "structure": {"cell": {"a": 6.086}, "sites": [["Ag", "3c", 0, 0.5, 0.5], ["V", "1b", 0.5, 0.5, 0.5], ["Se", "4e", 0.2734, 0.2734, 0.2734]], "relaxed_in": "r²SCAN+rVV10", "starting_structure": "a calculated one, made by putting other elements into a structure from the Materials Project or the Crystallography Open Database and relaxing it with the learned potential PET-OMat"}, "ground_state": {"method": "r²SCAN+rVV10", "program": "dft", "energy_above_hull_meV_per_atom": 66, "magnetic_order": "none"}, "notes_on_the_results": {"notes": ["The Born charges, as means over directions and each element's atoms, are 0.32 for Ag, 1.36 for V and −0.58 for Se. A line's dipole needn't follow from the mean Born charges, since their principal values run from −1.86 to 0.06 for Se. A flat surface's strongest phonon polariton, at which the permittivity is −1, lies at 310 cm⁻¹.", "The remaining notes are on the crystal's structure and ground state.", "The crystal's relaxation began in space group Cmm2 with 8 atoms in the primitive cell, and ended within 0.03 Å of the higher symmetry of space group P-43m."]}, "run_times": {"this_property": ["r²SCAN+rVV10 finite-difference Γ-point phonons with their ground state (8 atoms, 96 k-points): 62 s on 16 vCPUs (AMD EPYC).", "r²SCAN DFPT permittivity and Born charges with their ground state (8 atoms, 96 k-points, further k-points of its own for the field's response): 31 s on 16 vCPUs (AMD EPYC).", "Together these used 25 vCPU-minutes."]}}